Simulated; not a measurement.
{"formula": "Sr6S5", "space_group": "C2/m", "property": "Bader charges", "method": {"name": "r²SCAN+rVV10, with Bader's analysis of the density", "program": "our DFT code", "known_error": "In our tests on over 100 crystals, our DFT code's and VASP's mean charges of an element differed by 0.01 e in the median, and by about 0.3 e at most, in perchlorates, where our DFT code's match a calculation with all the electrons."}, "notes": ["A Bader charge is not an oxidation state: in a salt it's usually smaller, and in an alloy it also counts how the atoms share the space.", "Our own script averages the atoms' charges, and gives any maximum of the density on a bond between two like atoms of a non-metal or metalloid to those atoms."], "caution": "The crystal's structure or ground state is in some doubt; see the notes after the results.", "values": {"mean_charges_e": {"Sr": 1.44, "S": -1.55}, "mean_basin_volumes_Å3": {"Sr": 21.1, "S": 36.2}, "electrons_outside_the_atoms_per_formula_unit": 0.9}, "structure": {"cell": {"a": 7.37, "b": 12.763, "c": 7.371, "beta": 109.49}, "sites": [["Sr", "4i", 0.25, 0, 0.7506], ["Sr", "8j", 0.2502, 0.1667, 0.2505], ["S", "2a", 0, 0, 0], ["S", "4g", 0, 0.3325, 0], ["S", "4h", 0, 0.1665, 0.5]], "relaxed_in": "r²SCAN+rVV10", "starting_structure": "a calculated one from the Alexandria database"}, "ground_state": {"method": "r²SCAN+rVV10", "program": "our DFT code", "energy_above_hull_meV_per_atom": 41, "magnetic_order": "none"}, "notes_on_the_results": {"notes": ["The density has maxima away from the nuclei, whose 0.90 electrons per formula unit belong to no atom.", "The basins leave out 6% of the cell, where the density is under 0.001 electrons per bohr³ or belongs to no atom.", "The remaining notes are on the crystal's structure and ground state.", "In r²SCAN+rVV10, a gap as narrow as this crystal's is often half the real one, or less."]}, "run_times": {"this_property": ["Our DFT code, r²SCAN+rVV10 single point with Bader charges (11 atoms, 5×5×5 k-mesh): 6 s on 16 vCPUs (AMD EPYC)."]}}